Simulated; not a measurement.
{"formula": "KNaTeO3", "space_group": "P-3", "property": "relaxed structure and formation energy", "method": {"name": "r²SCAN", "program": "dft", "known_error": "On oxides and halides in our tests, it missed measured formation enthalpies by 0.07 eV per atom and volumes by 1% on average. Its competing phases and elements may have used any of our builds. Put on one zero, their energies agreed within 0.13 meV per atom in nine of ten, but about one magnetic run in fifty ended in another state."}, "notes": ["A learned potential took the relaxation's first steps, and DFT finished it. No distortion of lower symmetry was looked for, except any that an order of spins or orbitals brings, so the crystal may be unstable against one.", "The values with spin–orbit coupling rest on a further run, with no atom moved. All the others leave it out.", "The hull is built from a list of measured and predicted phases of these elements, in the same method. Most of those were relaxed by a learned potential and then loosely by DFT, which in a few left the potential's cell as it was.", "A label such as K1 counts that element's sites, in the structure's order.", "The formation energy is relative to bcc K, bcc Na, trigonal Te and O₂ molecules.", "Our list of phases has no other structure of this formula, so none was compared.", "The gap in r²SCAN is typically 20 to 30% too narrow, by our tests."], "structure": {"cell": {"a": 6.032, "c": 6.81}, "sites": [["K", "1a", 0, 0, 0], ["K", "1b", 0, 0, 0.5], ["Na", "2d", "1/3", "2/3", 0.1138], ["Te", "2d", "1/3", "2/3", 0.6455], ["O", "6g", 0.0625, 0.3899, 0.7723]], "relaxed_in": "r²SCAN", "before_relaxation": {"source": "a calculated one, made by putting other elements into a structure from the Materials Project or the Crystallography Open Database and relaxing it with the learned potential PET-OMat", "space_group": "P-3", "cell": {"a": 6.123, "c": 6.94}, "sites": [["K", "1a", 0, 0, 0], ["K", "1b", 0, 0, 0.5], ["Na", "2d", "1/3", "2/3", 0.1192], ["Te", "2d", "1/3", "2/3", 0.649], ["O", "6g", 0.0618, 0.3885, 0.7722]]}}, "values": {"formation_energy_eV_per_atom": -1.59, "energy_above_hull_meV_per_atom": 42, "cohesive_energy_eV_per_atom": 3.71, "band_gap_eV": 3.86, "gap_is_direct": false, "least_direct_gap_eV": 4.17, "density_g_per_cm3": 3.68, "volume_Å3_per_atom": 17.88, "magnetic_order": "none", "formation_energy_with_spin_orbit_eV_per_atom": -1.581, "band_gap_with_spin_orbit_eV": 3.86, "least_direct_gap_with_spin_orbit_eV": 4.16, "dimensions_of_bonding": 3, "is_polar": false, "nearest_neighbours_Å": {"Te–O": 1.86, "Na–O": 2.37, "K–O": 2.68}, "neighbours": {"K1": "6 O at 2.68 Å [KO₆ octahedron]", "K2": "6 O at 2.87 Å, 2 K at 3.40 Å and 6 Te at 3.62 Å", "Na": "6 O (3 at 2.37 and 3 at 2.85 Å)", "Te": "3 O at 1.86 Å and 3 K at 3.62 Å", "O": "1 Te at 1.86 Å, 2 Na at 2.37 and 2.85 Å and 2 K at 2.68 and 2.87 Å"}, "shortest_distances_of_other_pairs_Å": {"Na–Te": 3.19, "K–Na": 3.57, "Na–Na": 3.81}, "lowest_mixture_of_other_formulas": [{"formula": "Na2TeO3", "space_group": "P2_1/c", "share_of_atoms": 0.5, "formation_energy_eV_per_atom": -1.626, "structure_is_from": "the Materials Project"}, {"formula": "K2TeO3", "space_group": "P2_1/c", "share_of_atoms": 0.5, "formation_energy_eV_per_atom": -1.638, "structure_is_by_analogy": true}], "energy_above_that_mixture_meV_per_atom": 42}, "notes_on_the_results": {"notes": ["Through its 6 O, Na shares a face with 1 Te, edges with 3 Na, and corners with 3 Te. Through its 3 O, Te shares a face with 1 Na, and corners with 3 Na. That count leaves out K.", "The K₂TeO₃ in the mixture lies 3 meV per atom below a measured form, which is in space group P-3 (COD 2107217).", "No moments survive from a start with parallel spins.", "The band gap is indirect, from A to a point near k = (0.33, 0.33, 0.16). The least direct gap lies at a point near k = (0.3, 0.31, 0.27). Here k is in the reciprocal axes of the conventional cell."]}, "run_times": {"relaxation_and_ground_state": ["The learned potential PET-MAD, first guess at the structure, which DFT may not use (12 atoms): 19 s on 4 vCPUs (Intel Xeon).", "r²SCAN single point, 2 runs (12 atoms): 7 s (4×4×4 k-mesh, spin-polarised) and 8 s (180 k-points) on 4 vCPUs (Intel Xeon 6975P-C).", "r²SCAN relaxation (12 atoms, 4×4×4 k-mesh, 5 steps): 5 s on 16 vCPUs (AMD EPYC).", "r²SCAN single point with band energies, 3 runs (12 atoms, 4×4×4 k-mesh): from 13 s (bands at 42 k-points) to 16 s (bands at 66 k-points) on 4 vCPUs (Intel Xeon 6975P-C), summing to 44 s.", "r²SCAN single point (12 atoms, 36 k-points): 6 s on 4 vCPUs (Intel Xeon 6975P-C).", "r²SCAN+SOC single point with band energies (12 atoms, 36 k-points, bands at 12 k-points): 15 s on 4 vCPUs (Intel Xeon Platinum 8488C).", "Together these used 7.9 vCPU-minutes."]}}